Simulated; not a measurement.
{"formula": "CsBa2Cr2H11", "space_group": "I4/mmm", "property": "relaxed structure and formation energy", "method": {"name": "r²SCAN", "program": "dft", "known_error": "On compounds other than oxides and halides in our tests, it missed measured formation enthalpies by 0.06 eV per atom and volumes by 1.6% on average. Its competing phases and elements may have used any of our builds. Put on one zero, their energies agreed within 0.13 meV per atom in nine of ten, but about one magnetic run in fifty ended in another state."}, "notes": ["A learned potential took the relaxation's first steps, and DFT finished it. No distortion of lower symmetry was looked for, except any that an order of spins or orbitals brings, so the crystal may be unstable against one.", "The hull is built from a list of measured and predicted phases of these elements, in the same method. Most of those were relaxed by a learned potential and then loosely by DFT, which in a few left the potential's cell as it was.", "In our tests the cohesive energies of 22 transition metals missed by 0.4 eV per atom on average, and a compound carries its elements' errors in proportion.", "The formation energy leaves out zero-point energy, which matters with so much hydrogen.", "A label such as H1 counts that element's sites, in the structure's order.", "The formation energy is relative to bcc Cs, bcc Ba, antiferromagnetic bcc Cr and H₂ molecules.", "Our list of phases has no other structure of this formula, so none was compared.", "r²SCAN can choose the wrong magnetic order, or give one to a crystal that really has none."], "caution": "Some of these results are doubtful; see the notes after them.", "values": {"formation_energy_eV_per_atom": -0.392, "energy_above_hull_meV_per_atom": 0, "cohesive_energy_eV_per_atom": 2.73, "band_gap_eV": 3.23, "gap_is_direct": false, "least_direct_gap_eV": 3.31, "density_g_per_cm3": 3.46, "volume_Å3_per_atom": 15.68, "magnetic_order": "antiferromagnetic", "kind_of_order_is_decided_in_this_method": true, "net_moment_μB_per_formula_unit": 0.0, "dimensions_of_bonding": 3, "is_polar": false, "nearest_neighbours_Å": {"Cr–H": 1.73, "Ba–H": 2.72, "Cs–H": 3.1}, "neighbours": {"Cs": "8 H at 3.10 Å [CsH₈ cube]", "Ba": "12 H (8 at 2.72 and 4 at 2.97 Å) [distorted BaH₁₂ cuboctahedron]", "Cr": "6 H (5 at 1.73 and 1 at 1.74 Å) [CrH₆ octahedron, angles 85 to 95°]", "H1": "2 Cr at 1.73 Å (180° apart)", "H2": "1 Cr at 1.74 Å and 4 Ba at 2.97 Å", "H3": "1 Cr at 1.73 Å, 2 Ba at 2.72 Å and 1 Cs at 3.10 Å"}, "shortest_distances_of_other_pairs_Å": {"Cr–Cr": 3.46, "Ba–Cr": 3.49}, "lowest_mixture_of_other_formulas": [{"formula": "BaCrH5", "space_group": "Pnma", "share_of_atoms": 0.583, "formation_energy_eV_per_atom": -0.383, "structure_is_by_analogy": true}, {"formula": "Ba2CrH7", "space_group": "C2/c", "share_of_atoms": 0.208, "formation_energy_eV_per_atom": -0.486, "structure_is_by_analogy": true}, {"formula": "Cs3CrH6", "space_group": "Fm-3m", "share_of_atoms": 0.208, "formation_energy_eV_per_atom": -0.284, "structure_is_from": "Alexandria"}], "energy_above_that_mixture_meV_per_atom": -8}, "structure": {"cell": {"a": 5.934, "c": 14.252}, "sites": [["Cs", "2a", 0, 0, 0], ["Ba", "4d", 0, 0.5, 0.25], ["Cr", "4e", 0, 0, 0.3784], ["H", "2b", 0, 0, 0.5], ["H", "4e", 0, 0, 0.2565], ["H", "16m", 0.2058, 0.2058, 0.3689]], "relaxed_in": "r²SCAN", "before_relaxation": {"source": "a guess, made by putting other elements into another crystal's structure, and relaxing or resizing it with learned potentials", "space_group": "I4/mmm", "cell": {"a": 5.907, "c": 14.668}, "sites": [["Cs", "2a", 0, 0, 0], ["Ba", "4d", 0, 0.5, 0.25], ["Cr", "4e", 0, 0, 0.3793], ["H", "2b", 0, 0, 0.5], ["H", "4e", 0, 0, 0.2618], ["H", "16m", 0.2058, 0.2058, 0.3679]]}}, "notes_on_the_results": {"notes": ["Through its 12 H, Ba shares faces with 4 Ba and 4 Cr, and corners with 4 Ba. Through its 6 H, Cr shares faces with 4 Ba, and a corner with 1 Cr (Cr–H–Cr 180°). That count leaves out Cs.", "The relaxed crystal is itself among the listed phases, one built by analogy with a form of CsBa₂Cr₂F₁₁.", "The band gap is indirect, from a point near k = (0.29, 0, 0) to the zone-boundary point k = (0.5, 0.5, 0.5). The least direct gap lies at the zone-boundary point k = (0.5, 0.5, 0.5). Here k is in the reciprocal axes of the conventional cell.", "Without a U, the gap in r²SCAN of a compound with moments on an open d shell can be several times too narrow."]}, "run_times": {"relaxation_and_ground_state": ["The learned potential PET-OMat, first guess at the structure, which DFT may not use (16 atoms): 8 s on 4 vCPUs (Intel Xeon).", "r²SCAN single point, 11 runs: from 6 s (16 atoms, 32 k-points, light settings) to 29 s (32 atoms, 16 k-points, spin-polarised, light settings) on 4 vCPUs (Intel Xeon), summing to 3.2 min.", "r²SCAN single point, 2 runs (32 atoms, 32 k-points, spin-polarised, light settings): 8 to 9 s each on 16 vCPUs (Intel Xeon).", "r²SCAN relaxation, 2 runs (16 atoms, spin-polarised): 21 s (32 k-points, 4 steps) and 31 s (36 k-points, 5 steps) on 4 vCPUs (Intel Xeon).", "r²SCAN single point with band energies, 3 runs (16 atoms, 147 k-points, spin-polarised): from 8 s (bands at 29 k-points) to 17 s (bands at 41 k-points) on 16 vCPUs, summing to 35 s.", "Together these used 31 vCPU-minutes."]}}